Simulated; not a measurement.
{"property": "XPS core-level shifts at a defect", "host": "monoclinic ZrO₂", "formula": "ZrO2", "space_group": "P2_1/c", "defect": "Ge on a site of Zr next to Y on a site of Zr", "symbol": "Ge_Zr–Y_Zr(-1)", "charge": -1, "series": ["Core-level shifts of Ge in monoclinic ZrO₂", "Core-level shifts of Y in monoclinic ZrO₂", "Core-level shifts of the host's atoms around a guest on a site of Zr next to Y on a site of Zr in monoclinic ZrO₂"], "method": "Every value is calculated by DFT, and not measured, in the plane-wave PAW program VASP 6.6.1. The cell has 144 sites, on a lattice from r²SCAN in our DFT code, with one mean-value k-point, a cutoff of 410 eV, a finer grid for the density than usual and the PAW files Ge_d_GW, O, Y_sv and Zr_sv. The start is the lowest state of this charge in an earlier search of many sites, shapes and spins, in r²SCAN and HSE06. Its relaxation is in the meta-GGA r²SCAN, as a closed shell. That state's bonds, charges and core levels are used to choose at most three atoms, within 5.5 Å of the defect. On that structure, r²SCAN, the screened hybrid HSE06 and the GGA PBEsol give each one's binding energy as the difference of two total energies (ΔSCF), without and with a whole core hole. Its electron leaves the cell, the valence electrons relax, and the atoms and the other core electrons are held. The hole has no spin, and there is no spin–orbit coupling. Such an energy holds a constant of the PAW file, so only its shift is given, from a reference in the same supercell. Our own code aligns each cell with the perfect one by its far atoms' core levels, and takes out the potential of a charged defect's images, as Kumagai and Oba's point charges (Phys. Rev. B 89, 195205) in the crystal's calculated static permittivity. Bader charges are from critic2, with the smooth valence density summed in the whole density's basins, so they can differ from all-electron ones. The warm-ups start from neutral atoms' density, which in a charged cell draws a harmless warning from VASP's mixer (BRMIX).", "definitions": "A positive shift is to a higher binding energy. It's that between two peaks of one sample, with one Fermi level, in the limit of few defects. A defect that moves the Fermi level also moves all the peaks together, which isn't counted. A charged defect's own potential is counted, with no screening by free carriers or by a nearby defect of the other sign. The initial-state part is from the Kohn–Sham core level in the ground state, and the screening part is the rest, which is negative where the electrons screen the hole better than at the reference. The final state is the one that an SCF with a closed shell reached, and there are no satellites, widths or intensities. Few atoms lie beside a dilute defect, so a shift doesn't show that its peak could be seen. A small v is a vacancy.", "lab_check": "This method missed its lab check, whose mark was a mean miss of 25%. On 36 shifts of a host's atom with one or two known bonds changed, r²SCAN's mean miss was 0.63 eV, or 56% of the measured shifts' mean size (59% in HSE06 and 52% in PBEsol). Of the 34 that were measured at 0.3 eV or more, it gave 33 the right sign and 1 almost no shift, but it gave the smaller shift of Si–H in silicon the wrong sign. All are lines of O, C, Si, Ge or As, so no metal's line was checked, and none was measured at a lone defect in a bulk crystal. They are of the same bond at a surface, at an interface or in a film, where its strain, screening and charge differ. Our shift was too large in 13 of the 14 where our defect was charged (mostly O–H), and too small in 15 of the 22 where it was neutral. On 6 shifts between two forms of a guest, mostly in heavily doped or implanted samples, r²SCAN's mean miss was 2.55 eV (89%), with every sign right. Most of that miss is from two shifts in SiO₂ between forms of opposite charge, which it made about 2.5 times too large.", "known_error": "In our tests in r²SCAN, a cell about twice as large moved 35 shifts at 16 charged defects by a mean 0.02 eV (1.5% of their mean size) and at most 0.08, and 12 shifts at 6 neutral ones by a mean 0.04 eV (6%) and at most 0.15, at a deep defect in silicon. A cutoff of 600 eV with harder PAW files for the light elements moved 20 shifts by a mean 0.01 eV (0.7%). Like atoms' core levels in the perfect cells differ by up to 0.04 eV, and mostly by under 0.01, so a shift of under 0.1 eV means little. Searching 61 defects again, with three times the random moves, found a lower state at 7 of their 183 stable charges (4%).", "lines": [{"line": "Ge 2p", "atom": "Ge1", "which": "the defect's own Ge", "neighbours_in_r²SCAN": "6 O at 1.85 to 2.11 Å", "Bader_charge_in_r²SCAN_e": 2.48, "against": "the line of Ge_Zr(0) in the same crystal", "shift_eV": {"r²SCAN": -0.23, "HSE06": -0.24, "PBEsol": -0.23}, "agreement_between_methods": "The three methods agree on the sign. They span 0.01 eV, or 4% of their mean size.", "parts_in_r²SCAN_eV": {"initial_state": -0.25, "screening": 0.02}, "alignment_and_images_included_in_r²SCAN_eV": -0.2, "reference_sites_in_r²SCAN": [{"neighbours": "6 O at 1.86 to 2.18 Å", "Bader_charge_e": 2.47}]}, {"line": "Y 3d", "atom": "Y2", "which": "the defect's own Y", "neighbours_in_r²SCAN": "7 O at 2.17 to 2.40 Å", "Bader_charge_in_r²SCAN_e": 2.24, "against": "the line of Y_Zr(-1) in the same crystal", "shift_eV": {"r²SCAN": 0.3, "HSE06": 0.32, "PBEsol": 0.29}, "agreement_between_methods": "The three methods agree on the sign. They span 0.03 eV, or 10% of their mean size.", "parts_in_r²SCAN_eV": {"initial_state": 0.31, "screening": -0.01}, "alignment_and_images_included_in_r²SCAN_eV": -0.09, "reference_sites_in_r²SCAN": [{"neighbours": "7 O at 2.17 to 2.36 Å", "Bader_charge_e": 2.23}]}, {"line": "O 1s", "atom": "O3", "which": "the O whose bonds the defect changes most, or one of several such, which is on or near a site of its own, 1.8 Å from the nearest part of the defect", "neighbours_in_r²SCAN": "1 Ge at 1.85 Å, 1 Zr at 2.15 Å and 1 Y at 2.29 Å", "Bader_charge_in_r²SCAN_e": -1.33, "against": "the line of O on the same kind of site in the perfect crystal", "shift_eV": {"r²SCAN": -0.16, "HSE06": -0.18, "PBEsol": -0.17}, "shift_from_the_mean_line_of_all_its_sites_eV": {"r²SCAN": -0.38, "HSE06": -0.43, "PBEsol": -0.39}, "agreement_between_methods": "The three methods agree on the sign. They span 0.02 eV, or 12% of their mean size.", "parts_in_r²SCAN_eV": {"initial_state": -0.26, "screening": 0.1}, "alignment_and_images_included_in_r²SCAN_eV": -0.3, "reference_sites_in_r²SCAN": [{"share": 0.5, "neighbours": "4 Zr at 2.15 to 2.27 Å", "Bader_charge_e": -1.36, "shift_from_the_mean_eV": 0.22}, {"is_this_atom's": true, "share": 0.5, "neighbours": "3 Zr at 2.05 to 2.16 Å", "Bader_charge_e": -1.3, "shift_from_the_mean_eV": -0.22}]}], "structure_in_r²SCAN": {"shape": "One Ge lies on a 7-fold site of Zr, with 6 O at 1.85 to 2.11 Å. One Y lies on a 7-fold site of Zr, with 7 O at 2.17 to 2.40 Å. Those two atoms are 3.81 Å apart.", "largest_force_eV_per_Å": 0.03, "triplet_above_the_closed_shell_at_this_structure_and_k_point_eV": 4.11, "nearest_and_most_shifted_atoms": {"columns": "atom, x, y and z (Å from the defect's middle), Bader charge (e), and initial-state shift (eV; Ge 2p, O 1s, Y 3d and Zr 3d) from its own site in the perfect crystal, or for one of the defect's own atoms from its reference", "rows": ["Ge1 1.356 1.304 -0.286 +2.48 -0.25", "Y2 -1.356 -1.304 0.287 +2.24 +0.31", "O3 0.541 -0.074 0.633 -1.33 -0.26", "O4 -0.201 2.328 -0.446 -1.31 +0.07", "O5 2.118 2.387 1.139 -1.33 +0.05", "O6 0.683 0.575 -1.965 -1.31 +0.06", "O7 2.896 0.205 -0.943 -1.34 -0.05", "O8 2.473 2.739 -1.347 -1.34 -0.03", "O9 -0.215 -2.988 -0.472 -1.32 -0.52", "O10 -2.184 0.172 -1.170 -1.38 -0.34", "O11 -0.602 -2.094 2.245 -1.32 -0.43", "O12 -2.609 0.215 1.555 -1.37 -0.25", "O13 -3.056 -2.540 1.346 -1.37 -0.41", "O14 -2.624 -2.488 -1.376 -1.37 -0.36", "O15 2.849 -0.097 1.799 -1.30 -0.88", "Zr16 -1.067 1.648 -2.345 +2.66 -0.20", "Zr17 1.078 -0.924 2.533 +2.65 -0.42", "Zr18 3.273 1.561 2.915 +2.66 -0.34"]}, "references": {"Ge_Zr(0)": "One Ge lies on a 7-fold site of Zr, with 6 O at 1.86 to 2.18 Å.", "Y_Zr(-1)": "One Y lies on a 7-fold site of Zr, with 7 O at 2.17 to 2.36 Å."}, "primitive_cell_Å": ["5.1534 0.0000 -0.0098", "0.0000 5.2249 0.0000", "-0.8617 0.0000 5.2606"], "supercell_matrix": [[-1, -2, -1], [1, -2, 1], [-2, 1, 1]], "nearest_image_Å": 12.5}, "run_times": ["r²SCAN relaxation in VASP, with core levels and a triplet's single point, 3 runs (144 atoms): 698 to 1,751 s each on 16 vCPUs (AMD EPYC).", "r²SCAN relaxation of the perfect cell in VASP, with core levels (144 atoms): 244 s on 16 vCPUs (Intel Xeon).", "r²SCAN single point in VASP, and its Bader charges in critic2, 4 runs (144 atoms): 326 to 575 s each on 16 vCPUs (AMD EPYC, Intel Xeon).", "r²SCAN single points without a core hole and with each, in VASP, from a semilocal warm-up, 4 runs (144 atoms): 432 to 1,394 s each on 16 vCPUs (AMD EPYC, Intel Xeon).", "HSE06 single point without a core hole, in VASP, from a semilocal warm-up, 4 runs (144 atoms): 681 to 1,586 s each on 16 vCPUs (AMD EPYC, Intel Xeon).", "HSE06 single point with a core hole, in VASP, from a semilocal warm-up, 7 runs (144 atoms): 839 to 1,390 s each on 16 vCPUs (AMD EPYC, Intel Xeon).", "PBEsol single points without a core hole and with each, in VASP, from a semilocal warm-up, 4 runs (144 atoms): 310 to 966 s each on 16 vCPUs (AMD EPYC).", "PBEsol single point without a core hole, in VASP, from a semilocal warm-up (144 atoms): 203 s on 16 vCPUs (AMD EPYC)."]}